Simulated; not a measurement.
{"formula": "K2Cu2USe4", "space_group": "C2/m", "property": "magnetic ground state among collinear orders", "method": {"name": "r²SCAN+rVV10", "program": "dft", "known_error": "On compounds of Ce, Yb and the actinides in our tests, it told rightly whether a magnet has a net moment or is an antiferromagnet in 29 of 41, and gave moments to 30 of 43 that have no magnetic order. Its competing phases and elements may have used any of our builds. Put on one zero, their energies agreed within 0.13 meV per atom in nine of ten, but about one magnetic run in fifty ended in another state."}, "notes": ["The moments are spins alone, and a site's is that within a sphere whose radius is about 0.4 of its atom's shortest bond.", "A label such as Se1 counts that element's sites, in the structure's order.", "The values with spin–orbit coupling rest on a further run, with no atom moved and the spins started along c. All the others leave it out. A small change in an actinide's spin doesn't show that the coupling matters little.", "A partly filled 5f shell has several states in r²SCAN, and a calculation can end in one that is up to 0.1 eV per atom above the lowest, with another gap and another ranking of the magnetic orders.", "The moments on uranium are the spins alone, without the orbital moment, which opposes the spin and is usually as large or larger. The real moments on uranium, and their order, may be quite different, or they may vanish.", "r²SCAN puts the filled 5f levels of uranium too high and the empty ones too low, so the real gap may be much wider than r²SCAN's."], "caution": "Some of these results are doubtful; see the notes after them.", "structure": {"cell": {"a": 14.761, "b": 4.08, "c": 7.798, "beta": 109.92}, "sites": [["K", "4i", 0.1349, 0, 0.5624], ["Cu", "4i", 0.3172, 0, 0.0112], ["U", "2a", 0, 0, 0], ["Se", "4i", 0.2014, 0, 0.1818], ["Se", "4i", 0.4786, 0, 0.2403]], "relaxed_in": "r²SCAN+rVV10", "starting_structure": "a calculated one from the Alexandria database"}, "values": {"magnetic_order": "antiferromagnetic", "kind_of_order_is_decided_in_this_method": true, "net_moment_μB_per_formula_unit": 0.0, "site_moments_μB": {"U": [2.04, -2.04], "Se1": [0.03, -0.03], "Se2": [0.03, -0.03]}, "with_spin_orbit": {"sizes_of_spin_moments_μB": {"U": 1.89}}, "without_it_on_the_same_k_points": {"sizes_of_spin_moments_μB": {"U": 2.04}}, "list_of_orders": [{"order": "the ground state's order (spins opposed in none of the U–U pairs at 4.08 Å, all at 7.66 Å and none at 7.80 Å)", "energy_meV_per_magnetic_atom": -2.5}, {"order": "parallel spins", "energy_meV_per_magnetic_atom": 0}, {"order": "spins opposed in none of the U–U pairs at 4.08 Å, none at 7.66 Å and all at 7.80 Å", "energy_meV_per_magnetic_atom": 0.4}, {"order": "spins opposed in none of the U–U pairs at 4.08 Å, all at 7.66 Å and all at 7.80 Å", "energy_meV_per_magnetic_atom": 1.1}, {"order": "spins opposed in all of the U–U pairs at 4.08 Å, half at 7.66 Å and none at 7.80 Å", "energy_meV_per_magnetic_atom": 15.1}]}, "ground_state": {"method": "r²SCAN+rVV10", "program": "dft", "energy_above_hull_meV_per_atom": 0}, "notes_on_the_results": {"notes": ["By their coarse meshes of k-points, the list's energies can be several meV off.", "Spins are parallel out to 4.08 Å, and opposed in all of the U–U pairs at 7.66 Å and in none at 7.80 Å. The spins form alternating (100) layers, 6.9 Å apart.", "This is the lowest state found from eight collinear starts. The list's distances and energies, per U, are from rougher runs with fewer k-points, on the structure relaxed from parallel spins. With the full k-points, and relaxed only where that promised a gain, this state lies 2.5 meV per U below parallel spins. Relaxing this order promised next to no gain, so its structure is the one to which the parallel start relaxed. The list leaves out further states, from +6.6 up. In the list, the states at +0.4 and +1.1 are metals.", "The ground state's band edges weren't searched for again with spin–orbit coupling, so its gap with that may be too wide."]}}